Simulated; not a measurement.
{"formula": "UTa2O8", "space_group": "C2/m", "property": "relaxed structure and formation energy", "method": {"name": "r²SCAN", "program": "dft", "known_error": "On compounds of Pa to Cm in our tests, with or without rVV10, it missed over 50 measured formation enthalpies by 0.07 to 0.08 eV per atom and 147 volumes by 2.2% on average. Its competing phases and elements may have used any of our builds. Put on one zero, their energies agreed within 0.13 meV per atom in nine of ten, but about one magnetic run in fifty ended in another state."}, "notes": ["A learned potential took the relaxation's first steps, and DFT finished it. No distortion of lower symmetry was looked for, except any that an order of spins or orbitals brings, so the crystal may be unstable against one.", "The values with spin–orbit coupling rest on a further run, with no atom moved. All the others leave it out. With Pa to Cm we haven't tested the coupling's effect on the formation energy against measurement, and it can differ much between functionals and between programs.", "The hull is built from a list of measured and predicted phases of these elements, in the same method. Most of those were relaxed by a learned potential and then loosely by DFT, which in a few left the potential's cell as it was.", "In our tests the cohesive energies of 22 transition metals missed by 0.4 eV per atom on average, and a compound carries its elements' errors in proportion.", "In our tests the cohesive energies of Th to Cm missed by up to 1 eV per atom.", "A label such as O1 counts that element's sites, in the structure's order.", "The formation energy is relative to α-U, bcc Ta and O₂ molecules.", "Uranium has no stable isotope, so this crystal is radioactive.", "Where empty 5f levels set the gap, that in r²SCAN can be far narrower than a hybrid functional's, and we haven't tested it against measurement.", "With spin–orbit coupling a gap in r²SCAN is usually too narrow, so it needn't be nearer the real one than the gap without."], "structure": {"cell": {"a": 8.693, "b": 6.138, "c": 5.148, "beta": 101.67}, "sites": [["U", "2a", 0, 0, 0], ["Ta", "4i", 0.3283, 0, 0.5348], ["O", "4i", 0.1456, 0, 0.7857], ["O", "4i", 0.4437, 0, 0.2613], ["O", "8j", 0.1594, 0.2029, 0.3026]], "relaxed_in": "r²SCAN", "before_relaxation": {"source": "a calculated one from the Alexandria database", "space_group": "C2/m", "cell": {"a": 8.667, "b": 6.253, "c": 5.209, "beta": 102.27}, "sites": [["U", "2a", 0, 0, 0], ["Ta", "4i", 0.3283, 0, 0.5396], ["O", "4i", 0.1519, 0, 0.7912], ["O", "4i", 0.4421, 0, 0.2618], ["O", "8j", 0.1566, 0.2014, 0.3038]]}}, "values": {"formation_energy_eV_per_atom": -3.117, "energy_above_hull_meV_per_atom": 28, "cohesive_energy_eV_per_atom": 7.13, "band_gap_eV": 2.42, "gap_is_direct": false, "least_direct_gap_eV": 2.49, "density_g_per_cm3": 8.99, "volume_Å3_per_atom": 12.23, "magnetic_order": "none", "formation_energy_with_spin_orbit_eV_per_atom": -3.13, "band_gap_with_spin_orbit_eV": 2.2, "least_direct_gap_with_spin_orbit_eV": 2.24, "dimensions_of_bonding": 3, "is_polar": false, "nearest_neighbours_Å": {"U–O": 1.84, "Ta–O": 1.89}, "neighbours": {"U": "6 O (2 at 1.84 and 4 at 2.24 Å, the nearest two 180° apart)", "Ta": "7 O at 1.89 to 2.24 Å", "O1": "1 U at 1.84 Å and 1 Ta at 2.24 Å", "O2": "2 Ta at 1.89 and 2.05 Å (103° apart)", "O3": "2 Ta at 2.00 and 2.10 Å and 1 U at 2.24 Å"}, "shortest_distances_of_other_pairs_Å": {"Ta–Ta": 3.08, "U–Ta": 3.54}, "lowest_mixture_of_other_formulas": [{"formula": "Ta2O5", "space_group": "C2/c", "share_of_atoms": 0.636, "formation_energy_eV_per_atom": -3.09, "structure_is_by_analogy": true}, {"formula": "UO3", "space_group": "I4/mmm", "share_of_atoms": 0.364, "formation_energy_eV_per_atom": -3.24, "structure_is_from": "our own calculations"}], "energy_above_that_mixture_meV_per_atom": 28}, "notes_on_the_results": {"notes": ["Through its 6 O, U shares edges with 2 Ta, and corners with 6 Ta. Through its 7 O, Ta shares edges with 1 U and 3 Ta, and corners with 3 U.", "Another structure of this formula, one from the Materials Project in space group P-31m, lies 433 meV per atom above the crystal.", "No moments survive from a start with parallel spins.", "The band gap is indirect, from a point near k = (0.28, 0.46, −0.33) to the zone-boundary point k = (1, 0, −0.5). The least direct gap lies at a point near k = (0.26, 0.33, −0.29). Here k is in the reciprocal axes of the conventional cell."]}, "run_times": {"relaxation_and_ground_state": ["The learned potential PET-OMat, first guess at the structure, which DFT may not use (11 atoms): 7 s on 4 vCPUs (AMD EPYC).", "r²SCAN single point, 3 runs (11 atoms): from 11 s (48 k-points) to 26 s (72 k-points, spin-polarised) on 4 vCPUs (Intel Xeon), summing to 59 s.", "r²SCAN relaxation (11 atoms, 72 k-points, 9 steps): 71 s on 4 vCPUs (Intel Xeon).", "r²SCAN single point with band energies, 2 runs (11 atoms, 72 k-points): 19 s (bands at 68 k-points) and 35 s (bands at 135 k-points) on 4 vCPUs (Intel Xeon).", "r²SCAN+SOC single point with band energies, 2 runs (11 atoms, 48 k-points): 3 s (bands at 14 k-points) and 4 s (with a search for the band edges over many further k-points) on 16 vCPUs (AMD EPYC).", "Together these used 15 vCPU-minutes."]}}